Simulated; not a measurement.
{"formula": "Y3AgAu2", "space_group": "P4/mmm", "property": "relaxed structure and formation energy", "method": {"name": "r²SCAN", "program": "our DFT code", "known_error": "On alloys and other crystals with few anions or none in our tests, it missed measured formation enthalpies by 0.05 eV per atom and volumes by 1.5% on average. Its competing phases and elements may have used any of our builds. Put on one zero, their energies agreed within 0.13 meV per atom in nine of ten, but about one magnetic run in fifty ended in another state."}, "notes": ["A learned potential took the relaxation's first steps, and DFT finished it. No distortion of lower symmetry was looked for, except any that an order of spins or orbitals brings, so the crystal may be unstable against one.", "The values with spin–orbit coupling rest on a further run, with no atom moved. All the others leave it out. In our tests on six compounds, our DFT code and VASP differed by 0.01 eV per atom on average in the coupling's effect on the formation energy.", "The hull is built from a list of measured and predicted phases of these elements, in the same method. Most of those were relaxed by a learned potential and then loosely by DFT, which in a few left the potential's cell as it was.", "In our tests the cohesive energies of 22 transition metals missed by 0.4 eV per atom on average, and a compound carries its elements' errors in proportion.", "The states at the Fermi level are averaged over about 0.1 eV.", "A label such as Y1 counts that element's sites, in the structure's order.", "The formation energy is relative to hcp Y (ferromagnetic in r²SCAN, unlike the real metal; the moments lower that metal by about 40 meV per Y atom), fcc Ag and fcc Au.", "Our list of phases has no other structure of this formula, so none was compared."], "values": {"formation_energy_eV_per_atom": -0.723, "energy_above_hull_meV_per_atom": 23, "cohesive_energy_eV_per_atom": 4.4, "band_gap_eV": 0.0, "states_at_fermi_level_per_eV_per_atom": 0.53, "unenhanced_sommerfeld_coefficient_mJ_per_K2_per_mol_of_atoms": 1.24, "density_g_per_cm3": 9.14, "volume_Å3_per_atom": 23.28, "magnetic_order": "none", "formation_energy_with_spin_orbit_eV_per_atom": -0.743, "band_gap_with_spin_orbit_eV": 0.0, "states_at_fermi_level_with_spin_orbit_per_eV_per_atom": 0.51, "dimensions_of_bonding": 3, "is_polar": false, "nearest_neighbours_Å": {"Y–Au": 3.08, "Y–Ag": 3.14}, "neighbours": {"Y1": "8 Au at 3.12 Å and 6 Y (2 at 3.55 and 4 at 3.60 Å)", "Y2": "4 Au at 3.08 Å, 4 Ag at 3.14 Å and 6 Y (1 at 3.55, 4 at 3.60 and 1 at 3.69 Å)", "Ag": "8 Y at 3.14 Å, 2 Au at 3.58 Å and 4 Ag at 3.60 Å", "Au": "8 Y (4 at 3.08 and 4 at 3.12 Å), 1 Ag at 3.58 Å and 5 Au (4 at 3.60 and 1 at 3.62 Å)"}, "lowest_mixture_of_other_formulas": [{"formula": "YAu", "space_group": "Cmcm", "share_of_atoms": 0.667, "formation_energy_eV_per_atom": -0.957, "structure_is_from": "the Materials Project"}, {"formula": "YAg", "space_group": "Pm-3m", "share_of_atoms": 0.333, "formation_energy_eV_per_atom": -0.323, "structure_is_from": "the Materials Project"}], "energy_above_that_mixture_meV_per_atom": 23}, "structure": {"cell": {"a": 3.599, "c": 10.786}, "sites": [["Y", "1a", 0, 0, 0], ["Y", "2g", 0, 0, 0.3288], ["Ag", "1d", 0.5, 0.5, 0.5], ["Au", "2h", 0.5, 0.5, 0.1677]], "relaxed_in": "r²SCAN", "before_relaxation": {"source": "a calculated one from the Alexandria database", "space_group": "P4/mmm", "cell": {"a": 3.603, "c": 10.942}, "sites": [["Y", "1a", 0, 0, 0], ["Y", "2g", 0, 0, 0.3291], ["Ag", "1d", 0.5, 0.5, 0.5], ["Au", "2h", 0.5, 0.5, 0.1676]]}}, "notes_on_the_results": {"notes": ["The relaxed crystal is itself among the listed phases, one from Alexandria.", "No lower state came from starting with parallel spins."]}, "run_times": {"relaxation_and_ground_state": ["The learned potential PET-MAD, first guess at the structure, which DFT may not use (6 atoms): 9 s on 4 vCPUs (Intel Xeon).", "Our DFT code, r²SCAN single point, 5 runs (6 atoms): from 7 s (256 k-points, light settings) to 15 s (100 k-points, spin-polarised) on 4 vCPUs (Intel Xeon), summing to 53 s.", "Our DFT code, r²SCAN relaxation (6 atoms, 256 k-points, 4 steps): 13 s on 4 vCPUs (Intel Xeon).", "Our DFT code, r²SCAN single point with band energies (6 atoms, 324 k-points, bands at 170 k-points): 13 s on 4 vCPUs (Intel Xeon).", "Our DFT code, r²SCAN single point with density of states (6 atoms, 128 k-points, 1,024-point k-mesh for the density of states): 10 s on 4 vCPUs (Intel Xeon).", "Our DFT code, r²SCAN+SOC single point with density of states (6 atoms, 128 k-points, 1,024-point k-mesh for the density of states): 12 s on 16 vCPUs (AMD EPYC).", "Together these used 9.7 vCPU-minutes."]}}